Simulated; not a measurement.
{"formula": "Sr2GaGeN", "space_group": "P2_1/m", "property": "point defect", "of": {"defect": "Li on Sr's site", "site": ["Sr", "2e", 0.2016, 0.25, 0.9661]}, "method": {"name": "HSE06 supercell at one k-point, with the atoms held where r²SCAN left them after a search in PBEsol, and corrected for its size", "program": "VASP 6.6.1, with our DFT code for the band gap and the permittivities, and pydefect 0.10.1 for the correction", "known_error": "Only two deep acceptors' levels were checked, which were 0.06 and 0.13 eV deeper than measured."}, "notes": ["Charges from +1 to −1 were calculated, in a supercell of 50 atoms whose images lie 10.1 Å apart. There, at one mean-value k-point, away from Γ, VASP relaxed twelve defect structures with PBEsol, and then, with r²SCAN, the best at each charge that the defect held. A relaxation stops, often at its first step in the second functional, once it is predicted to gain under 4 meV more in the first or 8 meV in the second, and that gain is counted. One that runs out of steps may have up to 50 meV left. The size correction (after Kumagai and Oba) uses a static permittivity of 15 to 29 by axis. Of two sites it is on the one that is lowest at a charge of −1, by 0.06 eV in PBEsol. Its other charges were started only there, and on another site its levels may differ.", "Only the nearest neighbours are listed, so longer bonds may be left out.", "A shallow level's depth isn't the hybrid's own, since the model takes its mass and permittivity from the study in r²SCAN."], "caution": "Some of these results are doubtful; see the notes after them.", "values": {"host_band_gap_eV": 0.5, "stable_charges": [0, -1], "transition_levels": [{"charges": "0/-1", "above_valence_band_eV": 0.0, "below_conduction_band_eV": 0.5, "kind": "shallow acceptor"}]}, "structure": {"cell": {"a": 6.915, "b": 4.065, "c": 8.772, "beta": 108.63}, "sites": [["Sr", "2e", 0.1871, 0.25, 0.3776], ["Sr", "2e", 0.2016, 0.25, 0.9661], ["Ga", "2e", 0.5351, 0.25, 0.7533], ["Ge", "2e", 0.6747, 0.25, 0.2987], ["N", "2e", 0.8224, 0.25, 0.8293]], "relaxed_in": "r²SCAN", "starting_structure": "a calculated one from the Materials Project"}, "ground_state": {"method": "r²SCAN", "program": "our DFT code", "energy_above_hull_meV_per_atom": 0, "magnetic_order": "none"}, "notes_on_the_results": {"notes": ["VASP then ran HSE06 on two of the defect's structures and on the perfect cell, with the atoms held. Those are the states that were stable in r²SCAN or might become so, and the hybrid hasn't tested any other charge. The valence-band top is the perfect cell's highest level, moved by r²SCAN's step from its k-point to the true top, and the gap of 0.5 eV is HSE06's by our DFT code.", "As the Fermi level rises through the gap, the defect's charge goes from 0 to −1. (0/−1) is shallow: no deeper state of its hole was found, and a hydrogen-like model with a calculated band mass of 0.22 free-electron masses binds it by under 0.01 eV. No positive state was found to be stable in the gap.", "Counting from the valence-band top, the study from r²SCAN's energies, in the same gap, has (0/−1) shallow, under 0.01 eV from the valence-band top by a hydrogen-like model.", "At a charge of −1, it has 3 N at 2.08 to 2.76 Å, where Sr had 3 N at 2.51 to 2.75 Å and 2 Ge at 3.39 Å (of which 2 Ge are now 3.73 to 3.78 Å away), and lies 0.5 Å off the site.", "In HSE06 some of the charge is in a band at a charge of 0, so that state is left out.", "These further numbers aren't settled. A state at a charge of 0 isn't counted, since some of the charge is in a band. If it is counted, then by HSE06's own states, at 0 and −1, (0/−1) lies 0.20 eV inside the valence band. The energy of so spread a hole depends on the cell. At its one k-point, the perfect crystal's highest filled level lies 0.50 eV below the valence-band top, and the hole gains up to 0.11 eV by exchange with itself.", "The remaining notes are on the crystal's structure and ground state.", "In r²SCAN, a gap as narrow as this crystal's is often half the real one, or less."]}, "run_times": {"this_property": ["Our DFT code, r²SCAN single point (10 atoms, 36 k-points): 8 s on 4 vCPUs (AMD EPYC).", "Our DFT code, HSE06 single point with band energies (10 atoms, 72 k-points, bands at 3 k-points): 1.8 min on 16 vCPUs (AMD EPYC).", "Our DFT code, r²SCAN single point with band energies (10 atoms, 96 k-points, bands at 4 k-points): 13 s on 4 vCPUs (AMD EPYC).", "Our DFT code, r²SCAN DFPT Γ-point phonons, permittivity and Born charges with their ground state (10 atoms, 96 k-points, 672-point k-mesh for the density and further k-points of its own for the field's response): 3.1 min on 16 vCPUs (AMD EPYC).", "pydefect, finite-size charge corrections, 12 runs: 2 to 5 s each on 4 vCPUs, summing to 30 s.", "Its runs, timed or not, include those on the perfect crystal, and the semilocal search for the defect's structures."]}}